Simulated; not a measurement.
{"property": "segregation of a dopant, solute or vacancy to a planar fault", "host": "Ag", "host_structure": "fcc", "fault": "coherent twin boundary on (1 1 1)", "guest": "Cr on a site of Ag", "series": ["Guests on sites of Ag at the coherent twin boundary on (1 1 1) in fcc Ag"], "definition": "A segregation energy is that of the cell with the guest at a site, less that with it at the reference, 7.1 Å from the fault's middle. A negative one means that the fault binds the guest.", "method": "r²SCAN, with plane waves and PAW, in a fixed periodic cell of 168 sites, in which the faults lie 17 Å apart and the guest 10.1 Å from its images. The learned potential PET-MAD, which knows no charge, relaxed 12 starts, with the guest or its neighbours pushed off each site. r²SCAN relaxed every atom, from each ideal site, keeping each start's symmetry. The plane waves faded out smoothly about a cutoff of 480 eV, with Gaussian smearing of 0.2 eV, and energies are taken to zero width. It was relaxed on 4×4×1 k-points, and its energy is on 6×6×2. The DFT code's search for lower electronic states ran on each final structure, on the coarser mesh, and included magnetic ones. PBEsol and RPBE repeated the main sites as single points on r²SCAN's structures, at 390 and 390 eV. The structures were scaled by 0.988 for PBEsol and 1.026 for RPBE, which brings the pure host to that functional's own volume. There is no spin–orbit coupling, and no vibration or temperature. Neighbours are listed out to 3.54 Å, or to 1.22 times the nearest one's distance if that is more.", "known_errors": "No segregation energy has been checked directly. The changes that they imply in an intrinsic fault's energy missed their check against four measured alloys of Cu and Ag, with 5 to 10% of solute: all fell, as measured, but the median error was 75% (8 mJ/m²), and the three of Cu fell too far. Wider or longer cells, or denser k-meshes, moved the energies of ten substitutional solutes in nonmagnetic elemental metals by 0.005 eV (5%) on average, and at most by 0.02. Larger cells weren't tried in compounds. A search with three times the starts and no symmetry changed one of 13 cases drawn at random, none of them an interstitial, by over 0.01 eV. That was Ni in TiN, by 0.06, which can leave its site in several directions. A metal's expansion is an estimate, corrected by the finer mesh's stress and a guessed stiffness, and can differ by 0.05 Å from its relaxed structure's.", "segregation_energy_on_the_site_nearest_the_fault's_middle_eV": {"r2SCAN": 0.005, "PBEsol": 0.011, "RPBE": 0.004}, "agreement": "A method is within 0.01 of zero, so the sign is unsure. They span 0.007, or 105% of their mean size.", "lowest_site_near_the_fault": {"height_ang": -2.37, "segregation_energy_eV": {"r2SCAN": 0.002, "PBEsol": 0.004, "RPBE": 0.002}}, "sites": [{"height_ang": 0.0, "segregation_energy_eV": {"r2SCAN": 0.005, "PBEsol": 0.011, "RPBE": 0.004}, "r2SCAN": {"without_the_guest": {"stacking": "hexagonal", "neighbours_ang": "12 Ag at 2.905", "bader_charge_e": 0.0}, "neighbours_ang": "6 Ag at 2.895, 6 Ag at 2.900", "move_off_the_site_ang": 0.0, "bader_charge_e": 0.74, "moment_muB": 4.04, "segregation_on_the_coarser_mesh_eV": 0.005}}, {"height_ang": -2.37, "segregation_energy_eV": {"r2SCAN": 0.002, "PBEsol": 0.004, "RPBE": 0.002}, "r2SCAN": {"without_the_guest": {"stacking": "cubic", "neighbours_ang": "12 Ag at 2.904", "bader_charge_e": 0.0}, "neighbours_ang": "9 Ag at 2.895, 3 Ag at 2.900", "move_off_the_site_ang": 0.0, "bader_charge_e": 0.74, "moment_muB": 4.04, "segregation_on_the_coarser_mesh_eV": 0.002}}, {"height_ang": -4.75, "segregation_energy_eV": {"r2SCAN": 0.0}, "r2SCAN": {"without_the_guest": {"stacking": "cubic", "neighbours_ang": "12 Ag at 2.903", "bader_charge_e": 0.0}, "neighbours_ang": "12 Ag at 2.896", "move_off_the_site_ang": 0.0, "bader_charge_e": 0.74, "moment_muB": 4.04, "segregation_on_the_coarser_mesh_eV": 0.0}}, {"height_ang": -7.12, "role": "the reference", "stands_at_eV": 0.0, "r2SCAN": {"without_the_guest": {"stacking": "cubic", "neighbours_ang": "12 Ag at 2.903", "bader_charge_e": 0.0}, "neighbours_ang": "12 Ag at 2.896", "move_off_the_site_ang": 0.0, "bader_charge_e": 0.74, "moment_muB": 4.04}}], "change_in_the_fault's_energy_for_each_percent_of_those_sites_mJ_per_m2": {"about": "It's an estimate for dilute guests spread at random, with no segregation. One part sums the energies on the 3 atomic planes of Ag nearest the fault, and is uncertain by about 0.3, from the reference alone. The other is from the clean fault's energies in the DFT code under biaxial strains of ±2%, as each per cent changes the lattice by −0.011%, taken as alike along all axes.", "r2SCAN": 0.2, "its_parts": {"from_the_sites": 0.2, "from_the_lattice": 0.0}}, "relaxation_volume_at_the_reference_from_the_cell's_pressure_r2SCAN_ang3": -0.6, "clean_fault_r2SCAN": {"energy_mJ_per_m2": 9.2, "expansion_along_the_normal_ang": 0.01, "volume_for_each_site_ang3": 17.31}, "perfect_crystal_r2SCAN": {"space_group": "Fm-3m (225)", "unstrained_cell_to_which_the_indices_refer": {"a_ang": 4.105, "b_ang": 4.105, "c_ang": 4.105, "alpha": 90.0, "beta": 90.0, "gamma": 90.0}, "bulk_modulus_at_fixed_shape_and_sites_GPa": 103}, "structures_r2SCAN": {"about": "The atoms are those nearest the guest, in Å from it, with z along the fault's normal.", "cell_ang": [[8.708, -5.028, 0.0], [0.0, 10.055, 0.0], [0.0, 0.0, 33.204]], "at_a_height_of_0.0_ang": ["Cr 0.000 0.000 0.000", "Ag 1.450 2.506 0.000", "Ag 2.895 0.003 0.000", "Ag -1.445 -2.509 0.000", "Ag 1.445 -2.509 0.000", "Ag -2.895 0.003 0.000", "Ag -1.450 2.506 0.000", "Ag 1.448 0.836 -2.369", "Ag 1.448 0.836 2.369", "Ag 0.000 -1.672 -2.369", "Ag 0.000 -1.672 2.369", "Ag -1.448 0.836 -2.369", "Ag -1.448 0.836 2.369", "Ag -2.899 -1.674 -2.371", "Ag -2.899 -1.674 2.371", "Ag 2.899 -1.674 -2.371", "Ag 2.899 -1.674 2.371", "Ag 0.000 3.348 -2.371", "Ag 0.000 3.348 2.371", "Ag -4.352 -2.512 0.000", "Ag 0.000 5.025 0.000", "Ag 4.352 -2.512 0.000", "Ag 1.450 -4.192 -2.374", "Ag 1.450 -4.192 2.374", "Ag -2.905 3.352 -2.374", "Ag -2.905 3.352 2.374", "Ag -1.451 -0.838 -4.745", "Ag -1.451 -0.838 4.745", "Ag 1.451 -0.838 -4.745", "Ag 1.451 -0.838 4.745"], "at_the_reference": ["Cr 0.000 0.000 0.000", "Ag 1.447 2.507 0.000", "Ag 2.895 0.000 0.000", "Ag -1.447 -2.507 0.000", "Ag 1.447 -2.507 0.000", "Ag -2.895 0.000 0.000", "Ag -1.447 2.507 0.000", "Ag 1.448 0.836 -2.364", "Ag -1.448 -0.836 2.365", "Ag 1.448 -0.836 2.365", "Ag 0.000 -1.672 -2.364", "Ag 0.000 1.672 2.365", "Ag -1.448 0.836 -2.364", "Ag 2.901 1.675 2.369", "Ag -2.901 -1.675 -2.368", "Ag 0.000 -3.349 2.369", "Ag 2.901 -1.675 -2.368", "Ag -2.901 1.675 2.369", "Ag 0.000 3.349 -2.368", "Ag 1.451 0.838 4.740", "Ag -4.354 -2.514 0.000", "Ag -1.451 -0.838 -4.740", "Ag 0.000 -1.676 4.740", "Ag 1.451 -0.838 -4.740", "Ag 0.000 5.028 0.000", "Ag 2.904 -3.352 2.370", "Ag 1.451 -4.191 -2.369", "Ag 4.354 -2.514 0.000", "Ag -1.451 4.191 2.370", "Ag -2.904 3.352 -2.369"]}, "run_times": ["r²SCAN relaxation of the perfect crystal, in the DFT code (1 atoms): 11 s on 8 vCPUs (AMD EPYC).", "r²SCAN relaxation of a fault, with single points of it and of the perfect crystal, in the DFT code (14 atoms): 282 s on 16 vCPUs (AMD EPYC).", "a search of a guest's sites and forms on the learned potential PET-MAD (168 atoms): 41 s on 16 vCPUs (Intel Xeon).", "r²SCAN runs of the wide cell without a guest, in the DFT code, 2 runs (168 atoms): 81 to 309 s each on 16 vCPUs (AMD EPYC, Intel Xeon).", "r²SCAN relaxation and single point of a guest at one site, in the DFT code, 4 runs (168 atoms): 1,403 to 2,280 s each on 16 vCPUs (AMD EPYC, AMD EPYC 9755, Intel Xeon 6975P-C).", "PBEsol search for the perfect crystal's volume, in the DFT code (1 atoms): 5 s on 8 vCPUs (AMD EPYC).", "PBEsol single points on r²SCAN's structures, in the DFT code, 3 runs (168 atoms): 897 to 1,110 s each on 16 vCPUs (AMD EPYC 9755).", "RPBE search for the perfect crystal's volume, in the DFT code (1 atoms): 6 s on 8 vCPUs (AMD EPYC).", "RPBE single points on r²SCAN's structures, in the DFT code, 3 runs (168 atoms): 805 to 1,311 s each on 16 vCPUs (AMD EPYC 9755, Intel Xeon 6975P-C)."]}